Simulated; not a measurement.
{"formula": "Ni2Mo3O8", "space_group": "P6_3mc", "property": "cell", "units": {"volume": "Å³ per atom", "a": "Å", "c": "Å"}, "notes": ["A calculated cell leaves out zero-point and thermal expansion, unless its method names them.", "The starting structure is a calculated one from the Materials Cloud three-dimensional crystals database, as copied in the data set Massive Atomic Diversity, with 26 atoms in the primitive cell.", "The ground states with a U are in r²SCAN+U (U = 2.4 eV on Ni and 2.7 eV on Mo) and PBE+U (U = 6.2 eV on Ni and 4.38 eV on Mo).", "Each ground state has the lowest of a few collinear magnetic orders, which needn't be the real crystal's.", "A method without structure_from relaxed the crystal itself. Its time sums all of its runs on this crystal, with any search of magnetic orders. A method with structure_from starts from that ground state, whose runs its time leaves out, and so does one with relaxed_again_from, which then relaxes the crystal by its own method. Runs on elements and free atoms, which many crystals share, are mostly left out too. Machines differ, so like runs' times can differ severalfold. K-points are counted before symmetry."], "notes_on_several_methods": [{"methods": ["LDA", "AM05", "PBEsol", "optB86b-vdW"], "note": "The ground state's runs didn't search the filling of the open d or f shell, so a state of lower energy, perhaps with a gap, may have been missed."}], "caution": "Some of these results are doubtful; see the notes after them.", "calculated": {"the local density approximation": [{"method": "LDA", "program": "our DFT code", "values": {"volume": 10.21, "a": 5.681, "c": 9.496}, "magnetic_order": "ferrimagnetic", "vCPU_hours": 10, "longest_run": "Our DFT code, LDA single point (26 atoms, 486 k-points, spin-polarised): 2.5 min on 16 vCPUs (AMD EPYC)"}], "GGAs": [{"method": "AM05", "program": "VASP 6.6.1", "values": {"volume": 10.59, "a": 5.721, "c": 9.712}, "magnetic_order": "ferrimagnetic"}, {"method": "BLYP", "program": "our DFT code", "values": {"volume": 11.46, "a": 5.848, "c": 10.06}, "magnetic_order": "antiferromagnetic", "vCPU_hours": 14, "longest_run": "Our DFT code, BLYP relaxation (52 atoms, 45 k-points, spin-polarised, 9 steps): 4.9 min on 16 vCPUs (Intel Xeon)"}, {"method": "PBE", "program": "VASP 6.6.1", "values": {"volume": 11.07, "a": 5.777, "c": 9.954}, "magnetic_order": "antiferromagnetic, undecided"}, {"method": "PBE", "program": "our DFT code", "values": {"volume": 11.05, "a": 5.775, "c": 9.946}, "magnetic_order": "antiferromagnetic", "vCPU_hours": 3.9, "longest_run": "Our DFT code, PBE single point (26 atoms, 48 k-points, spin-polarised): 3.4 min on 4 vCPUs (AMD EPYC)"}, {"method": "PBEsol", "program": "our DFT code", "values": {"volume": 10.55, "a": 5.721, "c": 9.681}, "magnetic_order": "ferrimagnetic, undecided", "vCPU_hours": 11, "longest_run": "Our DFT code, PBEsol single point (26 atoms, 48 k-points, spin-polarised): 4.3 min on 4 vCPUs (AMD EPYC)"}, {"method": "PBEsol", "program": "VASP 6.6.1", "values": {"volume": 10.57, "a": 5.725, "c": 9.688}, "magnetic_order": "ferrimagnetic, undecided"}, {"method": "revPBE", "program": "our DFT code", "values": {"volume": 11.29, "a": 5.801, "c": 10.076}, "magnetic_order": "antiferromagnetic", "vCPU_hours": 12, "longest_run": "Our DFT code, revPBE relaxation (52 atoms, 45 k-points, spin-polarised, 9 steps): 3.3 min on 16 vCPUs (Intel Xeon)"}, {"method": "RPBE", "program": "our DFT code", "values": {"volume": 11.39, "a": 5.812, "c": 10.121}, "magnetic_order": "antiferromagnetic", "vCPU_hours": 11, "longest_run": "Our DFT code, RPBE relaxation (52 atoms, 45 k-points, spin-polarised, 9 steps): 2.1 min on 16 vCPUs (Intel Xeon)"}], "GGAs with dispersion forces": [{"method": "BEEF-vdW", "program": "VASP 6.6.1", "values": {"volume": 11.25, "a": 5.801, "c": 10.036}, "magnetic_order": "antiferromagnetic, undecided"}, {"method": "optB86b-vdW", "program": "VASP 6.6.1", "values": {"volume": 10.83, "a": 5.738, "c": 9.88}, "magnetic_order": "ferromagnetic, undecided"}, {"method": "optB88-vdW", "program": "VASP 6.6.1", "values": {"volume": 10.98, "a": 5.763, "c": 9.926}, "magnetic_order": "ferromagnetic, undecided"}, {"method": "PBE+D3", "program": "our DFT code", "caution": "Some of these results are doubtful; see the notes after them.", "values": {"volume": 10.81}, "magnetic_order": "antiferromagnetic", "vCPU_hours": 6.5, "longest_run": "Our DFT code, PBE+D3 single point (26 atoms, 48 k-points, spin-polarised): 5.0 min on 4 vCPUs (AMD EPYC)", "notes_on_the_results": {"notes": ["Its relaxed structure has space group Cmc2_1."]}}, {"method": "rev-vdW-DF2", "program": "VASP 6.6.1", "values": {"volume": 10.83, "a": 5.757, "c": 9.809}, "magnetic_order": "antiferromagnetic"}, {"method": "revPBE+D3", "program": "our DFT code", "caution": "Some of these results are doubtful; see the notes after them.", "values": {"volume": 11.09}, "magnetic_order": "antiferromagnetic", "vCPU_hours": 5.7, "longest_run": "Our DFT code, revPBE+D3 single point with band energies (52 atoms, 96 k-points, bands at 19 k-points, spin-polarised): 6.4 min on 16 vCPUs (Intel Xeon)", "notes_on_the_results": {"notes": ["Its relaxed structure has space group Cmc2_1."]}}, {"method": "rVV10", "program": "VASP 6.6.1", "values": {"volume": 11.23, "a": 5.813, "c": 9.975}, "magnetic_order": "ferromagnetic, undecided"}, {"method": "vdW-DF-cx", "program": "VASP 6.6.1", "values": {"volume": 10.68}, "magnetic_order": "antiferromagnetic", "notes_on_the_results": {"notes": ["Its relaxed structure has space group Cmc2_1."]}}], "meta-GGAs": [{"method": "LAK", "program": "VASP 6.6.1", "values": {"volume": 11.18, "a": 5.79, "c": 10.008}, "magnetic_order": "ferromagnetic, undecided"}, {"method": "revTPSS", "program": "VASP 6.6.1", "values": {"volume": 10.87, "a": 5.728, "c": 9.948}, "magnetic_order": "ferromagnetic, undecided"}, {"method": "r²SCAN", "program": "our DFT code", "values": {"volume": 10.82, "a": 5.727, "c": 9.907}, "magnetic_order": "antiferromagnetic, undecided", "vCPU_hours": 39, "H100_GPU_hours": 0.013, "longest_run": "Our DFT code, r²SCAN single point (26 atoms, 384 k-points, spin-polarised): 14 min on 16 vCPUs (Intel Xeon)"}, {"method": "r²SCAN+D3", "program": "our DFT code", "caution": "Some of these results are doubtful; see the notes after them.", "values": {"volume": 10.73, "a": 5.712, "c": 9.871}, "magnetic_order": "ferromagnetic", "vCPU_hours": 37, "longest_run": "Our DFT code, r²SCAN+D3 relaxation (26 atoms, 100 k-points, spin-polarised, 24 steps): 9.4 min on 16 vCPUs (Intel Xeon)"}, {"method": "r²SCAN+rVV10", "program": "our DFT code", "values": {"volume": 10.72, "a": 5.715, "c": 9.849}, "magnetic_order": "antiferromagnetic", "vCPU_hours": 9.3, "longest_run": "Our DFT code, r²SCAN+rVV10 relaxation (52 atoms, 96 k-points, spin-polarised, 8 steps): 11 min on 16 vCPUs (AMD EPYC)"}], "functionals with a Hubbard U": [{"method": "PBE+U", "program": "our DFT code", "values": {"volume": 11.32, "a": 5.806, "c": 10.08}, "magnetic_order": "ferrimagnetic", "vCPU_hours": 7.7, "longest_run": "Our DFT code, PBE+U search for the lowest filling of the orbitals (26 atoms, 18 k-points, spin-polarised, light settings): 18 min on 4 vCPUs (Intel Xeon)"}, {"method": "r²SCAN+U", "program": "our DFT code", "values": {"volume": 10.92, "a": 5.745, "c": 9.937}, "magnetic_order": "ferromagnetic, undecided", "vCPU_hours": 15, "H100_GPU_hours": 0.0033, "longest_run": "Our DFT code, r²SCAN+U search for the lowest filling of the orbitals (26 atoms, 18 k-points, spin-polarised, light settings): 31 min on 4 vCPUs (Intel Xeon Platinum 8259CL)"}], "hybrid functionals": [{"method": "HSE06+D3", "program": "our DFT code", "caution": "Some of these results are doubtful; see the notes after them.", "values": {"volume": 10.58, "a": 5.675, "c": 9.859}, "magnetic_order": "antiferromagnetic, undecided", "vCPU_hours": 25, "longest_run": "Our DFT code, HSE06+D3 single point (52 atoms, 4 k-points, spin-polarised): 24 min on 16 vCPUs (Intel Xeon)"}]}, "without_a_value": [{"methods": ["SCAN in VASP"], "why": "Our set-up doesn't run it."}, {"methods": ["r²SCAN in ABINIT"], "why": "It gave no result. The electrons did not reach self-consistency."}, {"methods": ["r²SCAN-L in VASP"], "why": "Our set-up doesn't run it."}, {"methods": ["OFR2 in VASP"], "why": "Our set-up doesn't run it."}], "notes_on_the_results": {"notes_on_several_methods": [{"methods": ["PBE+D3", "revPBE+D3", "r²SCAN+D3", "HSE06+D3"], "note": "D3's coefficients change steeply with this crystal's size, which may have given it a false cell, energy, modulus or magnetic order."}]}}